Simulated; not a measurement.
{"formula": "RbNiPuSe3", "space_group": "P2_1/m", "property": "Bader charges", "method": {"name": "r²SCAN+rVV10, with Bader's analysis of the density", "program": "our DFT code", "known_error": "In our tests on over 100 crystals, our DFT code's and VASP's mean charges of an element differed by 0.01 e in the median, and by about 0.3 e at most, in perchlorates, where our DFT code's match a calculation with all the electrons."}, "notes": ["Sites are numbered by element in the order of the structure's list, and are given only where an element's atoms differ by 0.05 e or more.", "A Bader charge is not an oxidation state: in a salt it's usually smaller, and in an alloy it also counts how the atoms share the space.", "Our own script averages the atoms' charges, and gives any maximum of the density on a bond between two like atoms of a non-metal or metalloid to those atoms.", "Electrons between the atoms, as in an electride, count as an atom's unless the density has a maximum there.", "The values leave out spin–orbit coupling.", "The remaining notes are on the crystal's structure and ground state.", "A partly filled 5f shell has several states in r²SCAN, and a calculation can end in one that is up to 0.1 eV per atom above the lowest, with another gap and another ranking of the magnetic orders.", "r²SCAN puts the filled 5f levels of plutonium too high and the empty ones too low, which can close a gap.", "Without a U, r²SCAN+rVV10 can turn an insulating sulfide or selenide with moments into a metal, as r²SCAN did GaV₄S₈ in our tests, though most such metals had no gap in HSE06 either.", "r²SCAN+rVV10 can give a metal moments that are too large, or that the real one lacks, and can choose the wrong order."], "caution": "The crystal's structure or ground state is in some doubt; see the notes after the results.", "structure": {"cell": {"a": 9.277, "b": 4.131, "c": 9.503, "beta": 108.81}, "sites": [["Rb", "2e", 0.2012, 0.25, 0.2388], ["Ni", "2e", 0.0782, 0.25, 0.5874], ["Pu", "2e", 0.6762, 0.25, 0.1556], ["Se", "2e", 0.1169, 0.25, 0.8511], ["Se", "2e", 0.5374, 0.25, 0.8368], ["Se", "2e", 0.8114, 0.25, 0.4698]], "relaxed_in": "r²SCAN+rVV10", "starting_structure": "a calculated one from the Alexandria database"}, "values": {"mean_charges_e": {"Rb": 0.81, "Ni": 0.45, "Pu": 1.76, "Se": -1.01}, "charges_of_unlike_sites_e": {"Se1": -1.04, "Se2": -1.15, "Se3": -0.84}, "mean_basin_volumes_Å3": {"Rb": 27.7, "Ni": 13.7, "Pu": 20.4, "Se": 34.8}}, "ground_state": {"method": "r²SCAN+rVV10", "program": "our DFT code", "energy_above_hull_meV_per_atom": 46, "magnetic_order": "antiferromagnetic", "kind_of_order_is_decided_in_this_method": false}, "notes_on_the_results": {"notes": ["The basins leave out 4% of the cell, where the density is under 0.001 electrons per bohr³.", "The remaining notes are on the crystal's structure and ground state.", "The ground state's moments on plutonium are the spins alone, without the orbital moments that spin–orbit coupling brings. The real moments on plutonium, and their order, may be quite different, or they may vanish.", "The magnetic order is undecided, since the lowest states are too close to rank with confidence."]}, "run_times": {"this_property": ["Our DFT code, r²SCAN+rVV10 single point with Bader charges (24 atoms, 144 k-points, spin-polarised): 11 min on 16 vCPUs (Intel Xeon)."]}}